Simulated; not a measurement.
{"formula": "Sc6In2O", "space_group": "Fm-3m", "property": "surface energy and work function", "of": {"face": "(1 1 1)", "terminations": ["O, with Sc3In at 1.30 Å beneath it as cut", "Sc3In, with Sc3In at 2.59 Å beneath it as cut"]}, "method": {"name": "r²SCAN on a slab", "program": "dft", "known_error": "In our r²SCAN tests on four faces of Fe and Ni, work functions were 0.25 to 1.0 eV too low, and Fe's mean surface energy matched measurement; other magnets' are untested."}, "notes": ["The slab was started in the crystal's magnetic order, and no other was tried at the face.", "The surface stress is rough: in our test on one face of a metal, it went from 0.8 to 1.9 N/m with the mesh and the thickness.", "The cut breaks 17.2 Sc–In (3.18 Å), 17.2 Sc–Sc (3.18 Å) and 8.6 Sc–O (2.25 Å) bonds per nm², for the two new faces together.", "The slab's two sides differ, so its energy and stress are their means, and any pair of numbers is in the order of the terminations.", "The slab is bare and stoichiometric. A learned potential (PET-OMat) chose its cut and starting positions, from which r²SCAN relaxed it, with its middle held. A reconstruction may have been missed, and no other thickness was tried.", "The remaining notes are on the crystal's structure and ground state.", "r²SCAN can give a metal moments that are too large, or that the real one lacks, and can choose the wrong order."], "structure": {"cell": {"a": 8.981}, "sites": [["Sc", "24e", 0.2504, 0, 0], ["In", "8c", 0.25, 0.25, 0.25], ["O", "4a", 0, 0, 0]], "relaxed_in": "r²SCAN", "starting_structure": "a calculated one from the Alexandria database", "slab": {"atoms": 18, "thickness_A": 10.4, "surface_cell": {"a": 6.35, "b": 6.35, "gamma": 120.0}}}, "values": {"mean_surface_energy_J_per_m2": 1.12, "work_function_eV": [3.82, 3.63], "mean_tensile_surface_stress_averaged_over_directions_N_per_m": 0.2, "outer_atoms_move_out_from_slab_middle_A": [{"O": -0.43}, {"In": -0.03, "Sc": -0.03}]}, "ground_state": {"method": "r²SCAN", "program": "dft", "energy_above_hull_meV_per_atom": 24, "magnetic_order": "ferromagnetic"}, "notes_on_the_results": {"notes": ["Another cut of this face gives 1.1 J/m²."]}, "run_times": {"this_property": ["The learned potential PET-OMat, first guess at the structure, which DFT may not use (9 atoms): 9 s on 4 vCPUs (AMD EPYC).", "The learned potential PET-OMat, screening and relaxations of candidate slabs, 3 runs (at most 96 atoms): from 28 s (1 face) to 66 s (7 faces) on 16 vCPUs (AMD EPYC), summing to 2.2 min.", "r²SCAN relaxation in a fixed cell, 5 runs (spin-polarised, cell with vacuum): from 41 s (18 atoms, 36 k-points, 4 steps) to 2.6 min (36 atoms, 30 k-points, 5 steps) on 16 vCPUs (AMD EPYC), summing to 8.3 min.", "r²SCAN single point, 5 runs (spin-polarised, cell with vacuum): from 58 s (18 atoms, 81 k-points) to 4.9 min (36 atoms, 45 k-points) on 16 vCPUs (AMD EPYC), summing to 12 min.", "r²SCAN single point, 2 runs (spin-polarised): 48 s (9 atoms, 1,215 k-points) and 3.4 min (18 atoms, 585 k-points) on 16 vCPUs (AMD EPYC).", "r²SCAN single point, 2 runs (9 atoms, spin-polarised): 2.0 min (1,323 k-points) and 2.3 min (1,053 k-points) on 4 vCPUs.", "Together these used 7.5 vCPU-hours.", "These runs were for 5 cuts of its faces together."]}}